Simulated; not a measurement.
{"formula": "MgRhIrZn", "space_group": "F-43m", "property": "plasma frequency and Fermi velocity", "method": {"name": "r²SCAN", "program": "The DFT code and BoltzTraP2 26.3.1", "known_error": "In our tests on 28 metals, its plasma frequencies missed the measured ones by 13% in the median and were mostly too high, most of all in the magnets Fe and FeSn, at 1.7 and 2.6 times the measured."}, "notes": ["BoltzTraP2 interpolated the bands from 120 irreducible k-points. The sums over the Fermi surface are at 300 K, without spin–orbit coupling. The plasma frequency is Drude's, unscreened. All electrons are taken to have one mean free path λ, which isn't calculated. Correlations that make electrons heavier are left out."], "values": {"plasma_frequency_eV": 7.33, "rms_fermi_velocity_1e5_m_per_s": 7.3, "resistivity_times_mean_free_path_1e-16_ohm_m2": 7.12}, "structure": {"cell": {"a": 6.075}, "sites": [["Mg", "4a", 0, 0, 0], ["Rh", "4c", 0.25, 0.25, 0.25], ["Ir", "4d", 0.75, 0.75, 0.75], ["Zn", "4b", 0.5, 0.5, 0.5]], "relaxed_in": "r²SCAN", "starting_structure": "a calculated one from the Alexandria database"}, "ground_state": {"method": "r²SCAN", "program": "dft", "energy_above_hull_meV_per_atom": 93, "magnetic_order": "none"}, "notes_on_the_results": {"notes": ["On their own k-mesh, these sums have 0.54 states per eV and atom at the Fermi level."]}, "run_times": {"this_property": ["r²SCAN single point with band energies, 3 runs (4 atoms, 9×9×9 k-mesh): from 10 s (bands at 56 k-points) to 20 s (bands at 320 k-points) on 4 vCPUs (Intel Xeon), summing to 47 s.", "BoltzTraP2, band interpolation and Boltzmann transport, 2 runs (4 atoms, 6 bands): 13 s (56 irreducible k-points) and 17 s (120 irreducible k-points) on 4 vCPUs (AMD EPYC).", "Together these used 5.1 vCPU-minutes."]}}